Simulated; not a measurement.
{"material": "amorphous Si₇₈Ge₁₂Al₁₀ oxide", "nominal_atomic_percent": {"Al": 3.39, "Ge": 4.07, "O": 66.1, "Si": 26.44}, "how_its_cells_were_made": "The learned potential PET-MAD-S 1.6 cooled 6 melts of about 100 atoms (starting temperature 4200 to 4500 K) at 92 to 99 K/ps, with its pressure corrected to DFT's, to 45% of their starting temperature, and then to 300 K in a few ps. VASP, in r²SCAN+rVV10 without spin, then relaxed each glass's atoms and volume at 0 K. Springs kept the hot anions from pairing. So fast a quench leaves more disorder than a real glass has, and the composition may really crystallise or unmix.", "cell": "Number 4 of 5. One cell's values scatter about the glass's.", "atoms_in_the_cell": {"Al": 4, "Ge": 4, "O": 66, "Si": 26}, "structure": {"method": "A learned potential's quench, last relaxed in r²SCAN+rVV10 by our DFT code.", "cubic_cell_side_angstrom": 11.291, "positions_angstrom": {"Al": [[3.63, 8.7, 6.68], [11.08, 2.89, 11.19], [5.5, 3.18, 9.89], [11.12, 5.25, 6.66]], "Ge": [[4.14, 6.28, 9.39], [9.3, 4.87, 8.52], [1.51, 10.19, 6.06], [4.23, 1.14, 2.61]], "O": [[3.61, 6.92, 7.85], [1.06, 7.92, 0.95], [8.34, 7.88, 5.7], [9.18, 8.89, 8.02], [0.32, 5.97, 2.46], [5.38, 5.04, 8.84], [3.3, 7.43, 5.52], [10.78, 4.7, 5.05], [5.09, 7.47, 10.24], [5.37, 4.73, 3.93], [2.88, 6.46, 2.25], [2.36, 1.96, 8.13], [5.46, 2.96, 5.85], [1.82, 4.35, 3.75], [2.74, 5.54, 10.14], [11.22, 11.09, 3.01], [1.53, 2.89, 10.41], [2.34, 8.9, 2.99], [6.05, 5.51, 6.29], [6.18, 4.23, 1.45], [3.6, 4.82, 6.06], [11.01, 4.62, 11.2], [7.77, 4.35, 7.87], [1.34, 6.02, 6.8], [0.11, 2.33, 3.82], [9.02, 5.77, 9.96], [9.66, 0.35, 7.89], [9.27, 10.03, 4.42], [4.06, 3.48, 10.78], [11.13, 1.87, 1.27], [7.05, 3.7, 10.36], [7.19, 10.54, 8.28], [2.08, 4.29, 1.16], [6.77, 2.47, 3.25], [5.1, 0.82, 4.14], [7.03, 11.15, 2.38], [4.83, 0.68, 1.03], [4.2, 2.87, 2.59], [1.2, 3.15, 6.04], [9.86, 6.92, 0.81], [10.59, 8.46, 2.83], [9.71, 6.33, 7.32], [7.69, 2.04, 0.94], [0.54, 0.58, 9.54], [5.43, 1.45, 9.77], [2.83, 0.16, 2.9], [3.14, 10.08, 5.19], [7.05, 10.18, 5.67], [5.14, 9.25, 7.23], [7.21, 8.74, 3.44], [10.73, 4.12, 7.98], [3.56, 8.56, 0.69], [0.39, 9.38, 5.04], [2.15, 9.35, 7.41], [8.7, 4.52, 1.0], [4.9, 10.18, 10.38], [3.26, 1.63, 5.7], [7.3, 6.96, 8.01], [0.99, 0.53, 6.33], [9.33, 10.76, 10.04], [6.17, 8.94, 1.0], [4.84, 9.72, 3.1], [9.95, 2.21, 10.03], [9.14, 1.34, 3.01], [2.99, 0.66, 10.41], [5.44, 0.56, 6.78]], "Si": [[7.96, 9.19, 4.8], [5.08, 4.5, 5.5], [7.44, 3.61, 0.6], [4.58, 0.45, 10.7], [4.85, 1.47, 5.61], [11.07, 7.35, 1.78], [7.66, 1.36, 2.42], [1.89, 1.45, 9.58], [1.94, 1.83, 6.57], [0.6, 3.64, 4.6], [10.74, 1.34, 2.73], [2.87, 6.22, 6.46], [8.77, 10.39, 8.53], [10.21, 0.76, 9.41], [2.5, 7.95, 1.7], [8.63, 7.57, 7.25], [5.65, 3.59, 2.82], [1.79, 5.26, 2.42], [6.17, 10.43, 7.02], [6.33, 9.67, 2.45], [6.63, 5.5, 7.77], [3.32, 10.03, 3.56], [10.72, 9.77, 3.79], [9.68, 5.47, 0.12], [4.96, 8.79, 11.21], [2.62, 4.1, 10.96]]}}, "density": {"method": "The volume that VASP's r²SCAN+rVV10 gave after the learned potential's quench.", "known_error": "It was 4% from the measured density (root mean square) in 45 oxide glasses and dense films.", "g_per_cm3": 2.52}, "thermal_conductivity": {"method": "Calculated by the harmonic theory of Allen and Feldman, in r²SCAN+rVV10 without spin, by our plane-wave PAW DFT code. That relaxed the cell's atoms again at its volume, to 0.003 eV/Å, and found its force constants by perturbation theory, at 500 eV and Γ. They were interpolated to 4×4×4 wavevectors, with the long-ranged forces of the Born charges. A mode's diffusivity sums its couplings to the others by the heat flux, and we gave that sum's delta function a Gaussian's standard deviation of 1.5 meV, which is four spacings of the lower half of the modes. The modes have Bose–Einstein statistics, and the structure is frozen at every temperature. Anharmonicity, the long free paths of sound waves, any electrons' heat and a film's interfaces are left out.", "known_error": "It usually reads low, and it failed its check on films. For about 55 bulk oxide glasses at room temperature, it gave a median 0.8 of the measured value, and 0.65 to 1.1 for eight in ten. About a quarter of those were measured as diffusivities, which we multiplied by our own heat capacities. For 19 oxide and nitride films the median was 0.8 too, but that range was 0.5 to 1.6, and it predicted the changes between one laboratory's films no better than assuming none. In–Zn and In–Ga–Zn oxides read 0.45 to 0.75, and no oxide of Hf or Zr could be checked. Other temperatures are nearly unchecked, and the cold values can be much lower still, as Si₃N₄'s was at 100 K.", "at_300_k_w_per_m_k": 0.832, "along_x_y_and_z_at_300_k_w_per_m_k": [0.901, 0.867, 0.728], "by_temperature_w_per_m_k": {"100 K": 0.423, "150 K": 0.584, "200 K": 0.694, "250 K": 0.773, "300 K": 0.832, "400 K": 0.914, "500 K": 0.965, "600 K": 0.999}}, "dielectric_response": {"method": "Perturbation theory in r²SCAN+rVV10 by our DFT code, on a shifted 2×2×2 mesh, with the ions' part from the harmonic modes at Γ. One soft mode can dominate that part in a cell.", "known_error": "These weren't themselves checked against measurements. In 356 oxide cells both constants were a median 2% above those of a method in VASP, whose static constant erred by about 25% against measured oxides. That one was 1.6 to 1.8 times too high for five of nine films with much La or Zr, and only 0.4 to 0.6 of the four highest measured constants, those of Nb₂O₅, SrTa₂O₆, LaLuO₃ and a bismuth borate.", "electronic_dielectric_constant": 2.28, "static_dielectric_constant": 4.78, "mean_born_charges_e": {"Al": 2.65, "Ge": 3.07, "O": -1.61, "Si": 3.2}}, "notes_on_the_results": {"remarks": ["One melt gave no relaxation. The relaxation stalled."]}, "run_times": ["r²SCAN+rVV10 relaxation, perturbation theory with a field and Allen–Feldman sums in our DFT code (100 atoms): 423 s on 16 vCPUs (AMD EPYC)."]}